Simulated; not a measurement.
{"formula": "ZnNiFe4O8", "space_group": "R3m", "property": "refractive index and optical absorption", "method": {"name": "r²SCAN+U by independent particles, moved to HSE06's gap, without excitons, local fields, phonons or spin–orbit coupling", "program": "dft", "known_error": "We have no test on magnets, and in our tests on 54 other crystals with direct gaps over 1.2 eV, it missed the refractive index measured below the gap by 3% on average."}, "notes": ["In a magnet one shift for all transitions is crude, and those within an ion's own shell, which colour many such crystals, are missing.", "The onsets share the error of HSE06's gap. In our tests on 44 magnetic insulators of 3d metals, HSE06 missed the measured gap, mostly an edge of absorption, by 0.7 eV on average, and was usually too wide.", "Coordinates of k are in the reciprocal axes of the conventional cell.", "The remaining notes are on the crystal's structure and ground state.", "In our tests on oxides, the gap in r²SCAN with a U missed measured ones by 0.5 eV on average, and was about as often too wide as too narrow.", "r²SCAN+U can choose the wrong magnetic order, or give one to a crystal that really has none."], "caution": "The crystal's structure or ground state is in some doubt; see the notes after the results.", "values": {"refractive_index_at_long_wavelengths": 2.18, "electronic_permittivity": 4.77, "refractive_index_at_589_nm": 2.29, "refractive_index_at_589_nm_by_polarisation": {"across c": 2.31, "along c": 2.24}, "birefringence_at_long_wavelengths": 0.05, "birefringence_at_589_nm": 0.065, "abbe_number": 14, "onset_of_direct_absorption_at_1_per_μm_eV": 3.38, "onset_above_band_gap_eV": 0.63, "onset_of_direct_absorption_at_10_per_μm_eV": 3.47, "direct_absorption_at_589_nm_per_μm": 0, "efficiency_of_an_ideal_solar_cell_0.5_μm_thick_by_direct_absorption_percent": 1.6}, "structure": {"cell": {"a": 5.96, "c": 14.467}, "sites": [["Zn", "3a", 0, 0, 0], ["Ni", "3a", 0, 0, 0.3773], ["Fe", "3a", 0, 0, 0.7553], ["Fe", "9b", 0.1647, 0.8353, 0.2118], ["O", "3a", 0, 0, 0.136], ["O", "3a", 0, 0, 0.6223], ["O", "9b", 0.1596, 0.8404, 0.4655], ["O", "9b", 0.1783, 0.8217, 0.9555]], "relaxed_in": "r²SCAN+U (U = 2.4 eV on Ni and 2.5 eV on Fe)", "starting_structure": "a calculated one from the Materials Project"}, "ground_state": {"method": "r²SCAN+U", "program": "dft", "energy_above_hull_meV_per_atom": 8, "magnetic_order": "ferrimagnetic"}, "notes_on_the_results": {"notes": ["Every transition is moved up by 0.98 eV, which makes the least direct gap 3.26 eV, as in HSE06. The band gap in HSE06 is 2.75 eV, and without a phonon or the flip of a spin nothing is absorbed between the two.", "The transition across r²SCAN+U's least direct gap, at the zone-boundary point k = (0, 0.5, 1), is forbidden or nearly so: its Kane energy 2|p|²/m is under 0.01 eV. The first transition at that point whose mean Kane energy is 1 eV or more lies 2.15 eV higher.", "The polarisations' onsets lie close together: their spread, from where one reaches 1 per μm to where all do, is 0.06 eV.", "Up to 10 eV, the mean ε₂, smoothed, has peaks of 5.7 at 5.5 eV and 6.1 at 6.5 eV.", "Sunlight (AM1.5G) offers 3.5 mA/cm² above the band gap of 2.75 eV, of which a film 500 nm thick on a mirror, with no reflection at its front, absorbs 0.7. With only the radiative loss of a perfect absorber with that gap, a film's efficiency would be 1.6%.", "The remaining notes are on the crystal's structure and ground state.", "Learned potentials relaxed some other structures of this formula and put them higher, and DFT didn't calculate them, so one may still be lower."]}, "run_times": {"this_property": ["HSE06 single point with band energies (14 atoms, 4×4×4 k-mesh, bands at 2 k-points, spin-polarised): 1.8 min on 16 vCPUs (Intel Xeon).", "r²SCAN+U single point with independent-particle optics, 2 runs (14 atoms, 7×7×7 k-mesh, spin-polarised): 35 s (1 k-point for the optics, 45 empty bands) and 4.9 min (61 empty bands) on 16 vCPUs (Intel Xeon).", "Together these used 1.9 vCPU-hours."]}}